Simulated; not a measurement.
{"formula": "EuMg2Si2", "space_group": "I4/mmm", "property": "relaxed structure and formation energy", "method": {"name": "r²SCAN", "program": "dft", "known_error": "On alloys and other crystals with few anions or none in our tests, it missed measured formation enthalpies by 0.05 eV per atom and volumes by 1.5% on average. Its competing phases and elements may have used any of our builds. Put on one zero, their energies agreed within 0.13 meV per atom in nine of ten, but about one magnetic run in fifty ended in another state."}, "notes": ["A learned potential took the relaxation's first steps, and DFT finished it. No distortion of lower symmetry was looked for, except any that an order of spins or orbitals brings, so the crystal may be unstable against one.", "The hull is built from a list of measured and predicted phases of these elements, in the same method. Most of those were relaxed by a learned potential and then loosely by DFT, which in a few left the potential's cell as it was.", "The states at the Fermi level are averaged over about 0.1 eV.", "r²SCAN puts Eu's filled 4f levels too high, which narrows the gap of a compound of divalent Eu or closes it, and its volume can be 5% too small.", "r²SCAN can choose the wrong magnetic order in a metal."], "caution": "Some of these results are doubtful; see the notes after them.", "structure": {"cell": {"a": 4.375, "c": 11.231}, "sites": [["Eu", "2a", 0, 0, 0], ["Mg", "4d", 0, 0.5, 0.25], ["Si", "4e", 0, 0, 0.3937]], "relaxed_in": "r²SCAN", "before_relaxation": {"source": "a calculated one from the Alexandria database", "space_group": "I4/mmm", "cell": {"a": 4.385, "c": 11.271}, "sites": [["Eu", "2a", 0, 0, 0], ["Mg", "4d", 0, 0.5, 0.25], ["Si", "4e", 0, 0, 0.3938]]}}, "values": {"formation_energy_eV_per_atom": -0.417, "energy_above_hull_meV_per_atom": 6, "cohesive_energy_eV_per_atom": 3.4, "band_gap_eV": 0.0, "states_at_fermi_level_per_eV_per_atom": 0.41, "unenhanced_sommerfeld_coefficient_mJ_per_K2_per_mol_of_atoms": 0.97, "density_g_per_cm3": 3.97, "volume_Å3_per_atom": 21.49, "magnetic_order": "ferromagnetic", "kind_of_order_is_decided_in_this_method": true, "net_moment_μB_per_formula_unit": 7.19, "dimensions_of_bonding": 3, "is_polar": false, "nearest_neighbours_Å": {"Si–Si": 2.39, "Mg–Si": 2.72, "Eu–Si": 3.32}, "neighbours": {"Eu": "8 Si at 3.32 Å and 8 Mg at 3.56 Å", "Mg": "4 Si at 2.72 Å, 4 Mg at 3.09 Å and 4 Eu at 3.56 Å", "Si": "1 Si at 2.39 Å, 4 Mg at 2.72 Å and 4 Eu at 3.32 Å"}, "lowest_mixture_of_other_formulas": [{"formula": "Eu3Mg5Si5", "space_group": "Pnma", "share_of_atoms": 0.65, "formation_energy_eV_per_atom": -0.456, "structure_is_from": "the Materials Project"}, {"formula": "EuMgSi2", "space_group": "Pnma", "share_of_atoms": 0.2, "formation_energy_eV_per_atom": -0.477, "structure_is_by_analogy": true}, {"formula": "Mg2Si", "space_group": "Fm-3m", "share_of_atoms": 0.15, "formation_energy_eV_per_atom": -0.204, "structure_is_from": "the Materials Project"}], "energy_above_that_mixture_meV_per_atom": 6}, "notes_on_the_results": {"notes": ["The formation energy is relative to distorted bcc Eu (antiferromagnetic in r²SCAN), hcp Mg and diamond Si.", "Learned potentials relaxed some other structures of this formula and put them higher, and DFT didn't calculate them, so one may still be lower. The nearest is in space group P4/mmm, and is estimated to lie about 15 meV per atom higher.", "The relaxed crystal is itself among the listed phases, one built by analogy with a form of BaMg₂Si₂."]}, "run_times": {"relaxation_and_ground_state": ["The learned potential PET-OMat, first guess at the structure, which DFT may not use (5 atoms): 7 s on 4 vCPUs (Intel Xeon).", "r²SCAN single point, 7 runs (spin-polarised): from 9 s (5 atoms, 100 k-points) to 26 s (10 atoms, 384 k-points) on 4 vCPUs (Intel Xeon), summing to 1.8 min.", "r²SCAN single point, 2 runs (spin-polarised, light settings): 11 s (20 atoms, 100 k-points) and 12 s (10 atoms, 288 k-points) on 16 vCPUs (Intel Xeon).", "r²SCAN relaxation (5 atoms, 400 k-points, spin-polarised, 5 steps): 23 s on 4 vCPUs (Intel Xeon).", "r²SCAN relaxation (10 atoms, 196 k-points, spin-polarised, 5 steps): 7 s on 16 vCPUs (AMD EPYC).", "r²SCAN single point with band energies (5 atoms, 864 k-points, bands at 184 k-points, spin-polarised): 9 s on 16 vCPUs (Intel Xeon).", "Together these used 20 vCPU-minutes."]}}